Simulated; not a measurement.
{"formula": "SnTa2O6", "space_group": "C2/c", "property": "surface energy and band edges", "of": {"face": "(1 0 0)", "termination": "half a plane of Sn, with O at 1.26 Å beneath it as cut"}, "method": {"name": "r²SCAN on a slab, with HSE06 for the band edges that are marked so", "program": "dft", "known_error": "In our tests on ten faces, ionisation energies were on average 0.4 eV off in HSE06 and 0.8 in r²SCAN, and up to 1.1 and 1.7 too low (MgO), and seven faces' affinities 0.3 and 0.4 eV off on average, and up to 0.9 and 1.2; the surface energy is untested."}, "notes": ["The cut leaves half of one plane on each side, and a face that ends in a whole plane can have very different values.", "The cut breaks 14.8 Sn–O (2.16 to 2.38 Å) bonds per nm², for the two new faces together.", "The slab is bare and stoichiometric. A learned potential (PET-OMat) chose its cut and starting positions, from which r²SCAN relaxed it, with its middle held. A reconstruction may have been missed.", "The values leave out spin–orbit coupling.", "The remaining notes are on the crystal's structure and ground state.", "The gap in r²SCAN is typically 20 to 30% too narrow, by our tests."], "values": {"surface_energy_J_per_m2": 0.47, "ionisation_energy_eV": 5.25, "electron_affinity_eV": 2.8, "ionisation_energy_hse06_eV": 5.52, "electron_affinity_hse06_eV": 2.46, "gap_at_face_eV": 2.45, "tensile_surface_stress_averaged_over_directions_N_per_m": -0.2, "outer_atoms_move_out_from_slab_middle_A": {"Sn": -0.46}}, "structure": {"cell": {"a": 17.264, "b": 4.87, "c": 5.556, "beta": 91.38}, "sites": [["Sn", "4e", 0, 0.2289, 0.25], ["Ta", "8f", 0.1699, 0.2434, 0.6635], ["O", "8f", 0.073, 0.08, 0.5945], ["O", "8f", 0.1442, 0.4594, 0.9279], ["O", "8f", 0.2188, 0.062, 0.3515]], "relaxed_in": "r²SCAN", "starting_structure": "a calculated one from the Materials Project", "slab": {"atoms": 54, "thickness_A": 25.9, "surface_cell": {"a": 4.87, "b": 5.56, "gamma": 90.0}}}, "ground_state": {"method": "r²SCAN", "program": "dft", "energy_above_hull_meV_per_atom": 0, "magnetic_order": "none"}, "notes_on_the_results": {"notes": ["The remaining notes are on the crystal's structure and ground state.", "The crystal's relaxation began in space group Cc with 18 atoms in the primitive cell, and ended within 0.03 Å of the higher symmetry of space group C2/c."]}, "run_times": {"this_property": ["The learned potential PET-OMat, first guess at the structure, which DFT may not use (18 atoms): 10 s on 4 vCPUs (AMD EPYC).", "The learned potential PET-OMat, screening and relaxations of candidate slabs, 3 runs (at most 128 atoms): from 2.5 min (1 face) to 10 min (15 faces) on 16 vCPUs (Intel Xeon), summing to 16 min.", "r²SCAN relaxation in a fixed cell, 6 runs (cell with vacuum): from 43 s (54 atoms, 12 k-points, 3 steps) to 25 min (108 atoms, 4 k-points, 14 steps) on 16 vCPUs, summing to 41 min.", "r²SCAN single point, 10 runs: from 6 s (36 atoms, 9 k-points, cell with vacuum) to 2.2 min (90 atoms, 12 k-points, cell with vacuum) on 16 vCPUs, summing to 7.4 min.", "r²SCAN single point, 2 runs (18 atoms): 8 s (60 k-points) and 10 s (72 k-points) on 4 vCPUs (AMD EPYC).", "r²SCAN single point with band energies, 3 runs (cell with vacuum): from 53 s (54 atoms, 20 k-points, bands at 38 k-points) to 3.7 min (108 atoms, 9 k-points, bands at 17 k-points) on 16 vCPUs (AMD EPYC), summing to 7.5 min.", "r²SCAN single point with band energies (18 atoms, 36 k-points, bands at 1 k-point): 6 s on 4 vCPUs (AMD EPYC).", "HSE06 single point with band energies (18 atoms, 36 k-points, bands at 3 k-points): 53 s on 16 vCPUs (AMD EPYC).", "HSE06 single point, 2 runs (cell with vacuum): 5.9 min (36 atoms, 9 k-points) and 25 min (54 atoms, 6 k-points) on 16 vCPUs (AMD EPYC).", "HSE06 single point (72 atoms, 4 k-points, cell with vacuum): 14 min on 32 vCPUs (AMD EPYC).", "Together these used 35 vCPU-hours.", "These runs were for 3 cuts of its faces together."]}}